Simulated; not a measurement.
{"reaction": "Ge(iBu)Cl3 → GeHCl3 + Me2C=CH2", "what": "β-Hydride elimination from iBu in trichloro(isobutyl)germane, in the gas", "ligands": {"iBu": "isobutyl"}, "about": "Each species is calculated as one uncharged molecule in vacuum, in its lowest form found, whatever its form in a real solid, liquid or vapour. Molecules are chosen to fill series, and some have never been made.", "series": ["β-Hydride elimination from iBu in M(iBu)Cl3, in the gas", "β-Hydride elimination from X in GeCl3X, in the gas", "β-Hydride elimination from iBu in Ge(iBu)Z3, in the gas"], "method": {"program": "The DFT code, in Gaussian basis sets, with all electrons and scalar relativity (X2C).", "structures": "Shapes, conformers and spins were searched with the learned potential OrbMol-v2. The lowest few of each spin were then relaxed in PBE0-D3(BJ), which also gave the harmonic vibrations. That used x2c-TZVPPall on C and H, and the energies' basis on other atoms.", "energies": "Single points on those structures, each with a search for lower electronic states, in x2c-TZVPPall (quadruple zeta from K on) with added diffuse functions, and with no counterpoise correction. Open shells are unrestricted, and so is a singlet where that lowers it. Each species has the spin that is lowest in ωB97M-V, which is the main method. ωB97M(2) is a double hybrid.", "CCSD(T)": "On restricted Hartree–Fock orbitals, in x2c-TZVPPall, plus MP2's change on going to x2c-QZVPPall with added diffuse functions. Hf to Hg instead have cc-pwCVTZ-PP and cc-pwCVQZ-PP, with core potentials. The valence is correlated, with any shells just under it, and the rest is frozen. It isn't extrapolated to a complete basis.", "thermal_terms": "An ideal gas at 1 bar, of rigid rotors with PBE0-D3(BJ)'s unscaled harmonic vibrations. The entropy of modes under about 100 cm⁻¹ is damped by Grimme's formula. Only one conformer counts, so entropies and free energies of floppy molecules are rough. All the methods share these terms, and the spin–orbit shift.", "charges_and_bond_orders": "Intrinsic charges and spin populations come from the DFT code's own form of intrinsic atomic orbitals, and bond orders are Wiberg–Mayer indices in similar orbitals.", "spin_orbit_coupling": "Only degenerate radicals' first-order lowering is counted, from their PBE0 orbitals, or for a free atom from the DFT code's built-in PBE atom."}, "check_against_measurements": "This kind of step is unchecked, as the check had no such case. On 16 measured enthalpies of reductive elimination (of H2, CH4, SiH4 or a halogen, mostly from groups 13 and 14), ωB97M-V is off by a mean of 11 kJ/mol (3.7%), and passes the marks that were set beforehand.", "check_of_the_search": "Of 139 random reactions that were searched again, with 2.5 times the effort and other random starts, 0 of 263 species and 2 of 32 saddles came out over 4 kJ/mol lower. The largest fall in a barrier was 41 kJ/mol (13%). The reaction enthalpies moved by a mean of 0.1 kJ/mol (0.04%). That leaves out 1 whose repeat hadn't ended.", "products_less_reactants": {"enthalpy_at_298_K_kJ_per_mol": {"ωB97M-V": 123.4, "PBE0-D3(BJ)": 131.7, "r²SCAN-D4": 122.9, "ωB97M(2)": 126.4, "CCSD(T)": 124.4}, "agreement": "The 5 values agree on its sign. They span 9 kJ/mol, or 7% of ωB97M-V's.", "its_parts_kJ_per_mol": {"ωB97M-V electronic energy": 139.9, "spin–orbit shift": 0.0, "PBE0-D3(BJ) zero-point energy": -17.1, "heating to 298 K": 0.6}, "PBE0-D3(BJ)_entropy_at_298_K_J_per_mol_K": 164, "ωB97M-V_Gibbs_energy_at_1_bar_kJ_per_mol": {"298 K": 75, "500 K": 39, "700 K": 3}, "D3(BJ)_dispersion's_part_of_PBE0's_value_kJ_per_mol": 17.3}, "barrier": {"path": "One step, in the reactant's spin, in which a hydrogen moves from the ligand's β carbon to the centre, through a four-membered ring. No other mechanism was searched, and one may be faster.", "search": "It's the lowest found in 16 tries with the learned potential OrbMol-v2, refined in PBE0-D3(BJ). Only the potential's own saddle, which lies close by, was followed downhill to both sides.", "check_against_measurements": "This reaction counts as unchecked, as the check had too few cases like it. A check on 9 measured activation energies (of β-hydride elimination from alkyls of B, Al and Ga, and of the decay of SiH4, Si2H6 and GeH4) missed its marks, as only 5 gave a saddle in PBE0. With ωB97M-V added for such saddles, 9 of the same cases give one, and ωB97M-V is off by a mean of 10 kJ/mol (6.3%), and most on Si2H6, whose saddle lies under its products. Its changes between like molecules are 83% off, and too few are clear for a verdict.", "from_the_separate_reactants_to_the_saddle_without_tunnelling": {"enthalpy_at_298_K_kJ_per_mol": {"ωB97M-V": 300.7, "PBE0-D3(BJ)": 290.5, "r²SCAN-D4": 278.1, "ωB97M(2)": 308.2, "CCSD(T)": 311.3}, "agreement": "The 5 values agree on its sign. They span 33 kJ/mol, or 11% of ωB97M-V's.", "its_parts_kJ_per_mol": {"ωB97M-V electronic energy": 317.7, "spin–orbit shift": 0.0, "PBE0-D3(BJ) zero-point energy": -16.3, "heating to 298 K": -0.7}, "PBE0-D3(BJ)_entropy_at_298_K_J_per_mol_K": -14, "ωB97M-V_Gibbs_energy_at_1_bar_kJ_per_mol": {"298 K": 305, "500 K": 306, "700 K": 308}, "D3(BJ)_dispersion's_part_of_PBE0's_value_kJ_per_mol": -3.6}, "saddle_in_PBE0-D3(BJ)": {"imaginary_wavenumber_cm⁻¹": 616, "breaking": [{"bond": "C–H", "length_Å": 1.899, "order": 0.15}, {"bond": "Ge–C", "length_Å": 2.043, "order": 0.6}], "forming": [{"bond": "Ge–H", "length_Å": 1.639, "order": 0.59}], "moving_hydrogen's_intrinsic_charge_e": -0.14, "centre's_intrinsic_charge_e": 0.94, "atoms_Å": "Ge 0.000 0.000 0.000; C 1.054 -2.217 2.171; C 1.086 -2.050 0.700; C 2.365 -2.269 -0.013; C -0.137 -2.038 -0.034; H 1.969 -1.869 2.646; H 0.189 -1.726 2.614; H 0.955 -3.296 2.353; H 1.395 -0.181 0.841; H 2.360 -1.811 -1.001; H 2.456 -3.354 -0.150; H 3.222 -1.919 0.559; H -1.044 -2.301 0.499; H -0.099 -2.339 -1.076; Cl -0.846 0.737 1.901; Cl -1.857 0.467 -1.126; Cl 1.294 0.653 -1.665"}}, "rates": {"method": "Transition-state theory for this one path, with no tunnelling or recrossing. It's capped where the step or its reverse would outrun the collisions of hard spheres 5 Å across. It's the forward rate alone, in the high-pressure limit, so a small molecule at a reactor's pressure can be far slower, and a surface far faster. The rates aren't checked against measurements, and an error of 10 kJ/mol changes one 8-fold at 300 °C. The methods share their entropies, whose error can be tenfold too, and isn't in the spread.", "200 °C": {"log10_of_the_rate_per_s": {"ωB97M-V": -20.8, "PBE0-D3(BJ)": -19.7, "r²SCAN-D4": -18.3, "ωB97M(2)": -21.6, "CCSD(T)": -22.0}, "spread_across_methods_in_powers_of_ten": 3.7, "in_ωB97M-V": {"set_by": "the saddle", "ΔH_kJ_per_mol": 301, "log10_of_the_prefactor_of_exp(−ΔH/RT)_per_s": 12.4}}, "300 °C": {"log10_of_the_rate_per_s": {"ωB97M-V": -14.9, "PBE0-D3(BJ)": -14.0, "r²SCAN-D4": -12.8, "ωB97M(2)": -15.6, "CCSD(T)": -15.9}, "spread_across_methods_in_powers_of_ten": 3.0, "in_ωB97M-V": {"set_by": "the saddle", "ΔH_kJ_per_mol": 301, "log10_of_the_prefactor_of_exp(−ΔH/RT)_per_s": 12.5}}, "400 °C": {"log10_of_the_rate_per_s": {"ωB97M-V": -10.7, "PBE0-D3(BJ)": -9.9, "r²SCAN-D4": -9.0, "ωB97M(2)": -11.3, "CCSD(T)": -11.5}, "spread_across_methods_in_powers_of_ten": 2.6, "in_ωB97M-V": {"set_by": "the saddle", "ΔH_kJ_per_mol": 301, "log10_of_the_prefactor_of_exp(−ΔH/RT)_per_s": 12.6}}}, "species": [{"species": "Ge(iBu)Cl3", "name": "trichloro(isobutyl)germane", "formula": "C4H9Cl3Ge", "spin": "singlet", "starts_relaxed": {"by the learned potential": 24, "by DFT, until clearly higher": 2}, "in_PBE0-D3(BJ)": {"bonds_to_the_centre": [{"ligand": "iBu", "count": 1, "distances_Å": {"Ge–C": 1.935}, "bond_order": 0.88, "relaxed_force_constant_N_per_m": 254, "ligand's_intrinsic_charge_e": -0.13}, {"ligand": "Cl", "count": 3, "distances_Å": {"Ge–Cl": 2.138}, "bond_order": 0.87, "relaxed_force_constant_N_per_m": 248, "ligand's_intrinsic_charge_e": -0.3}], "angles_degrees": {"C–Ge–Cl": [110, 112, 114], "Cl–Ge–Cl": [106, 107]}, "centre's_charge_e": {"intrinsic": 1.02, "Bader": 1.84}, "dipole_moment_D": 3.32, "highest_filled_level_eV": -8.79, "orbital_gap_eV": 7.49, "zero_point_energy_kJ_per_mol": 332.5, "entropy_at_298_K_J_per_mol_K": 455, "strongest_harmonic_infrared_bands_[cm⁻¹,km/mol]": [[418, 20], [429, 168], [3042, 40], [3118, 41], [3127, 51]], "atoms_Å": "Ge 0.000 0.000 0.000; C 2.204 -1.662 1.889; C 2.354 -1.705 0.377; C 3.075 -2.972 -0.064; C 1.009 -1.616 -0.338; H 3.175 -1.773 2.374; H 1.771 -0.721 2.233; H 1.559 -2.473 2.239; H 2.957 -0.845 0.068; H 3.210 -3.002 -1.147; H 2.509 -3.861 0.229; H 4.061 -3.037 0.400; H 0.349 -2.440 -0.049; H 1.128 -1.651 -1.423; Cl -1.194 -0.094 1.771; Cl -1.342 0.394 -1.617; Cl 1.269 1.711 0.191"}}, {"species": "GeHCl3", "name": "trichlorogermane", "formula": "HCl3Ge", "spin": "singlet", "starts_relaxed": {"by the learned potential": 16, "by DFT, until clearly higher": 3}, "in_PBE0-D3(BJ)": {"bonds_to_the_centre": [{"ligand": "H", "count": 1, "distances_Å": {"Ge–H": 1.516}, "bond_order": 0.87, "relaxed_force_constant_N_per_m": 286, "ligand's_intrinsic_charge_e": -0.07}, {"ligand": "Cl", "count": 3, "distances_Å": {"Ge–Cl": 2.123}, "bond_order": 0.9, "relaxed_force_constant_N_per_m": 267, "ligand's_intrinsic_charge_e": -0.28}], "angles_degrees": {"Cl–Ge–Cl": [108], "Cl–Ge–H": [110, 111]}, "centre's_charge_e": {"intrinsic": 0.92, "Bader": 1.84}, "dipole_moment_D": 1.48, "highest_filled_level_eV": -9.39, "orbital_gap_eV": 7.68, "zero_point_energy_kJ_per_mol": 32.2, "entropy_at_298_K_J_per_mol_K": 329, "strongest_harmonic_infrared_bands_[cm⁻¹,km/mol]": [[178, 7], [416, 12], [444, 189], [702, 101], [2209, 36]], "atoms_Å": "Ge 0.000 0.000 0.000; H 1.104 -0.833 -0.620; Cl 0.609 2.025 0.188; Cl -0.490 -0.735 1.931; Cl -1.747 -0.065 -1.206"}}, {"species": "Me2C=CH2", "name": "isobutene", "formula": "C4H8", "smiles": "C=C(C)C", "spin": "singlet"}], "run_times": ["search over shapes, conformers and spins, with the learned potential OrbMol-v2, 3 runs (5 to 17 atoms): 15 to 87 s each on 4 vCPUs (AMD EPYC, Intel Xeon).", "PBE0-D3(BJ) relaxations and vibrations, in the DFT code (17 atoms): 296 s on 8 vCPUs (Intel Xeon).", "single points in four functionals, with PBE0's charges and bond orders, in the DFT code, 2 runs (17 atoms): 147 to 167 s each on 8 vCPUs (AMD EPYC).", "PBE0-D3(BJ) relaxations and vibrations, in the DFT code, 2 runs (5 to 12 atoms): 16 to 222 s each on 4 vCPUs (AMD EPYC).", "single points in four functionals, with PBE0's charges and bond orders, in the DFT code, 2 runs (5 to 12 atoms): 49 to 53 s each on 4 vCPUs (AMD EPYC).", "CCSD(T) in a triple-zeta basis, and MP2 in a quadruple-zeta one, in the DFT code, 2 runs (17 atoms): 561 to 751 s each on 16 vCPUs (Intel Xeon).", "CCSD(T) in a triple-zeta basis, and MP2 in a quadruple-zeta one, in the DFT code, 2 runs (5 to 12 atoms): 16 to 20 s each on 8 vCPUs (AMD EPYC).", "search for the saddle point, with the learned potential OrbMol-v2 (17 atoms): 333 s on 4 vCPUs (AMD EPYC).", "PBE0-D3(BJ) saddle search and vibrations, in the DFT code (17 atoms): 183 s on 8 vCPUs (AMD EPYC)."]}